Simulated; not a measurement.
{"formula": "Na3HfV2S6", "space_group": "C2/m", "property": "relaxed structure and formation energy", "method": {"name": "r²SCAN", "program": "dft", "known_error": "On compounds other than oxides and halides in our tests, it missed measured formation enthalpies by 0.06 eV per atom and volumes by 1.6% on average. Its competing phases and elements may have used any of our builds. Put on one zero, their energies agreed within 0.13 meV per atom in nine of ten, but about one magnetic run in fifty ended in another state."}, "notes": ["A learned potential took the relaxation's first steps, and DFT finished it. No distortion of lower symmetry was looked for, except any that an order of spins or orbitals brings, so the crystal may be unstable against one.", "The values with spin–orbit coupling rest on a further run, with no atom moved and the spins started along c. All the others leave it out.", "The hull is built from a list of measured and predicted phases of these elements, in the same method. Most of those were relaxed by a learned potential and then loosely by DFT, which in a few left the potential's cell as it was.", "In our tests the cohesive energies of 22 transition metals missed by 0.4 eV per atom on average, and a compound carries its elements' errors in proportion.", "A label such as Na1 counts that element's sites, in the structure's order.", "The formation energy is relative to bcc Na, hcp Hf, bcc V and orthorhombic S₈.", "Our list of phases has no other structure of this formula, so none was compared.", "Its gap is called direct or indirect in the zone of the magnetic cell, which is twice as large as the crystal's primitive cell and folds its bands.", "r²SCAN can choose the wrong magnetic order, or give one to a crystal that really has none."], "caution": "Some of these results are doubtful; see the notes after them.", "structure": {"cell": {"a": 6.354, "b": 10.772, "c": 6.92, "beta": 107.6}, "sites": [["Na", "2a", 0, 0, 0], ["Na", "4g", 0, 0.3307, 0], ["Hf", "2d", 0, 0.5, 0.5], ["V", "4h", 0, 0.1575, 0.5], ["S", "4i", 0.2371, 0, 0.7185], ["S", "8j", 0.2363, 0.3299, 0.7101]], "relaxed_in": "r²SCAN", "before_relaxation": {"source": "a calculated one from the Alexandria database", "space_group": "C2/m", "cell": {"a": 6.294, "b": 10.906, "c": 6.958, "beta": 107.57}, "sites": [["Na", "2a", 0, 0, 0], ["Na", "4g", 0, 0.3344, 0], ["Hf", "2d", 0, 0.5, 0.5], ["V", "4h", 0, 0.1671, 0.5], ["S", "4i", 0.2293, 0, 0.71], ["S", "8j", 0.2405, 0.3298, 0.7103]]}}, "values": {"formation_energy_eV_per_atom": -1.536, "energy_above_hull_meV_per_atom": 0, "cohesive_energy_eV_per_atom": 4.59, "band_gap_eV": 0.45, "gap_is_direct": false, "least_direct_gap_eV": 0.51, "density_g_per_cm3": 3.98, "volume_Å3_per_atom": 18.81, "magnetic_order": "antiferromagnetic", "kind_of_order_is_decided_in_this_method": true, "net_moment_μB_per_formula_unit": 0.0, "formation_energy_with_spin_orbit_eV_per_atom": -1.535, "band_gap_with_spin_orbit_eV": 0.44, "dimensions_of_bonding": 3, "is_polar": false, "nearest_neighbours_Å": {"V–S": 2.46, "Hf–S": 2.53, "Na–S": 2.79}, "neighbours": {"Na1": "6 S (2 at 2.80 and 4 at 2.86 Å) [NaS₆ octahedron, angles 80 to 100°]", "Na2": "6 S (2 at 2.79, 2 at 2.82 and 2 at 2.85 Å) [NaS₆ octahedron, angles 79 to 103°]", "Hf": "6 S (4 at 2.53 and 2 at 2.57 Å) [HfS₆ octahedron]", "V": "6 S (2 at 2.46, 2 at 2.53 and 2 at 2.55 Å) [VS₆ octahedron, angles 85 to 94°]", "S1": "2 V at 2.46 Å, 1 Hf at 2.57 Å and 3 Na (1 at 2.80 and 2 at 2.82 Å)", "S2": "1 Hf at 2.53 Å, 2 V at 2.53 and 2.55 Å and 3 Na (1 at 2.79, 1 at 2.85 and 1 at 2.86 Å)"}, "shortest_distances_of_other_pairs_Å": {"V–V": 3.39, "Na–Na": 3.56, "Hf–V": 3.6, "Na–V": 3.85, "Na–Hf": 3.91}, "lowest_mixture_of_other_formulas": [{"formula": "Na2HfS3", "space_group": "C2/m", "share_of_atoms": 0.5, "formation_energy_eV_per_atom": -1.72, "structure_is_by_analogy": true}, {"formula": "NaVS2", "space_group": "R-3m", "share_of_atoms": 0.333, "formation_energy_eV_per_atom": -1.327, "structure_is_from": "the Materials Project"}, {"formula": "VS", "space_group": "P6_3/mmc", "share_of_atoms": 0.167, "formation_energy_eV_per_atom": -1.319, "structure_is_from": "the Materials Project"}], "energy_above_that_mixture_meV_per_atom": -14}, "notes_on_the_results": {"notes": ["Through its 6 S, each Na shares edges with 6 Na, 2 Hf and 4 V, and corners with 2 Hf and 4 V. Through its 6 S, Hf shares edges with 6 Na and 6 V, and corners with 6 Na. Through its 6 S, V shares edges with 6 Na, 3 Hf and 3 V, and corners with 6 Na.", "In its magnetic order, a distortion strains the crystal by up to 0.2% and shifts atoms by up to 0.01 Å, which is averaged out in the structure that is given.", "Without a U, the gap in r²SCAN of a compound with moments on an open d shell can be several times too narrow."]}, "run_times": {"relaxation_and_ground_state": ["The learned potential PET-OMat, first guess at the structure, which DFT may not use (12 atoms): 6 s on 4 vCPUs (AMD EPYC).", "r²SCAN single point, 2 runs (12 atoms): 11 s (45 k-points, spin-polarised) and 22 s (200 k-points, light settings) on 4 vCPUs.", "r²SCAN single point, 24 runs (spin-polarised): from 8 s (12 atoms, 240 k-points, light settings) to 80 s (24 atoms, 120 k-points, light settings) on 16 vCPUs, summing to 12 min.", "r²SCAN relaxation, 5 runs (spin-polarised): from 28 s (12 atoms, 180 k-points, 6 steps) to 74 s (24 atoms, 48 k-points, 6 steps) on 16 vCPUs (Intel Xeon), summing to 4.0 min.", "r²SCAN single point with band energies, 4 runs (24 atoms, spin-polarised): from 30 s (96 k-points, bands at 30 k-points) to 84 s (96 k-points, bands at 15 k-points) on 16 vCPUs, summing to 3.5 min.", "r²SCAN+SOC single point with band energies (24 atoms, 32 k-points, bands at 13 k-points): 51 s on 16 vCPUs (Intel Xeon).", "Together these used 5.5 vCPU-hours."]}}